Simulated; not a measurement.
{"formula": "FeCuP", "space_group": "P4/nmm", "property": "relaxed structure and formation energy", "method": {"name": "r²SCAN", "program": "dft", "known_error": "On magnetic metals in our tests, it missed measured formation enthalpies by 0.08 eV per atom and volumes by 2% on average. Its competing phases and elements may have used any of our builds. Put on one zero, their energies agreed within 0.13 meV per atom in nine of ten, but about one magnetic run in fifty ended in another state."}, "notes": ["The hull is built from a list of measured and predicted phases of these elements, in the same method. Most of those were relaxed by a learned potential and then loosely by DFT, which in a few left the potential's cell as it was.", "In our tests the cohesive energies of 22 transition metals missed by 0.4 eV per atom on average, and a compound carries its elements' errors in proportion.", "The states at the Fermi level are averaged over about 0.1 eV.", "Our list of phases has no other structure of this formula, so none was compared.", "r²SCAN puts the magnetic metals Cr, Fe and Co too low in energy beside many of their compounds, so one that has been made can seem unstable, most of all where that element is among its competing phases. In our tests, the formation energies of CoSb, Co₂P, Zr₂Co, HfCo₂, FeGe, FeSi and Cr₃Si lay about 0.1 to 0.2 eV per atom above measured ones, but those of Pt's alloys with Cr or Fe (CrPt₃, FePt, FePt₃ and Fe₃Pt) lay about as far below.", "In square sheets of Fe in tetrahedra, r²SCAN gives moments that are too large, and often a gap. Real crystals with such sheets are mostly metals, with smaller moments or, as in FeSe and LiFeAs, no magnetic order.", "r²SCAN can give a metal moments that are too large, or that the real one lacks, and can choose the wrong order."], "caution": "Some of these results are doubtful; see the notes after them.", "values": {"formation_energy_eV_per_atom": -0.185, "energy_above_hull_meV_per_atom": 114, "cohesive_energy_eV_per_atom": 4.17, "band_gap_eV": 0.0, "states_at_fermi_level_per_eV_per_atom": 0.2, "unenhanced_sommerfeld_coefficient_mJ_per_K2_per_mol_of_atoms": 0.46, "density_g_per_cm3": 6.92, "volume_Å3_per_atom": 12.03, "magnetic_order": "antiferromagnetic", "kind_of_order_is_decided_in_this_method": true, "net_moment_μB_per_formula_unit": 0.0, "dimensions_of_bonding": 3, "is_polar": false, "nearest_neighbours_Å": {"Fe–P": 2.24, "Cu–P": 2.26}, "neighbours": {"Fe": "4 P at 2.24 Å, 4 Fe at 2.55 Å and 4 Cu at 2.66 Å [FeP₄ tetrahedron]", "Cu": "5 P (1 at 2.26 and 4 at 2.62 Å) and 4 Fe at 2.66 Å [1 more P at 3.29 Å]", "P": "4 Fe at 2.24 Å and 5 Cu (1 at 2.26 and 4 at 2.62 Å)"}, "shortest_distances_of_other_pairs_Å": {"Cu–Cu": 3.04}, "lowest_mixture_of_other_formulas": [{"formula": "FeP", "space_group": "Pnma", "share_of_atoms": 0.667, "formation_energy_eV_per_atom": -0.45, "structure_is_from": "the Materials Project"}, {"formula": "Cu", "share_of_atoms": 0.333}], "energy_above_that_mixture_meV_per_atom": 114}, "structure": {"origin_choice": 2, "cell": {"a": 3.607, "c": 5.548}, "sites": [["Fe", "2a", 0.75, 0.25, 0], ["Cu", "2c", 0.25, 0.25, 0.3516], ["P", "2c", 0.25, 0.25, 0.7591]], "relaxed_in": "r²SCAN", "before_relaxation": {"source": "a guess, made by putting other elements into a known structure and scaling its cell", "space_group": "P4/nmm", "origin_choice": 2, "cell": {"a": 3.639, "c": 5.514}, "sites": [["Fe", "2a", 0.75, 0.25, 0], ["Cu", "2c", 0.25, 0.25, 0.3213], ["P", "2c", 0.25, 0.25, 0.7452]]}}, "notes_on_the_results": {"notes": ["DFT reaches this structure both by itself and after a learned potential has taken the relaxation's first steps. No distortion of lower symmetry was looked for, except any that an order of spins or orbitals brings, so the crystal may be unstable against one.", "Through its 4 P, Fe shares edges with 4 Fe and 4 Cu, and corners with 4 Fe (Fe–P–Fe 107°) and 12 Cu. Through its 5 P, Cu shares edges with 4 Fe and 8 Cu, and corners with 12 Fe and 4 Cu (Cu–P–Cu 153°).", "The formation energy is relative to ferromagnetic bcc Fe, fcc Cu and black P (measured enthalpies usually start from red P or else from white P, which lies higher).", "In its magnetic order, a distortion strains the crystal by up to 1.3%, which is averaged out in the structure that is given.", "It has no gap, as the valence and conduction bands overlap, by at least 0.53 eV."]}, "run_times": {"relaxation_and_ground_state": ["The learned potential PET-OMat, first guess at the structure, which DFT may not use (6 atoms): 10 s on 4 vCPUs (AMD EPYC).", "r²SCAN single point, 43 runs: from 7 s (6 atoms, 128 k-points, spin-polarised) to 40 s (12 atoms, 324 k-points, spin-polarised, light settings) on 4 vCPUs, summing to 14 min.", "r²SCAN single point, 20 runs (spin-polarised): from 8 s (12 atoms, 288 k-points, light settings) to 38 s (24 atoms, 160 k-points, light settings) on 16 vCPUs, summing to 5.9 min.", "r²SCAN relaxation, 4 runs (6 atoms): from 11 s (490 k-points, 6 steps) to 25 s (500 k-points, 4 steps) on 4 vCPUs, summing to 76 s.", "r²SCAN relaxation, 8 runs (spin-polarised): from 8 s (6 atoms, 512 k-points, 5 steps) to 29 s (12 atoms, 245 k-points, 8 steps) on 16 vCPUs, summing to 2.4 min.", "r²SCAN single point with band energies, 5 runs (12 atoms, 588 k-points, spin-polarised): from 15 s (bands at 20 k-points) to 38 s (bands at 407 k-points) on 16 vCPUs, summing to 2.5 min.", "Together these used 3.9 vCPU-hours."]}}